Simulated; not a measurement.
{"formula": "Mn(SCN)2", "space_group": "C2/m", "property": "magnetic ground state among collinear orders", "method": {"name": "r²SCAN+rVV10", "program": "dft", "known_error": "On insulators without a U in our tests, it told rightly whether a magnet has a net moment or is an antiferromagnet in 124 of 135, missed measured ordered moments by 0.4 μB on average, and gave an order to 9 of 22 that really have none. Its competing phases and elements may have used one too. Put on one zero, their energies agreed within 0.13 meV per atom in nine of ten, but about one magnetic run in fifty ended in another state."}, "notes": ["The moments are spins alone, and a site's is that within a sphere whose radius is about 0.4 of its atom's shortest bond.", "Without a U, the gap in r²SCAN+rVV10 of a compound with moments on an open d shell can be several times too narrow."], "caution": "Some of these results are doubtful; see the notes after them.", "structure": {"cell": {"a": 10.653, "b": 3.846, "c": 6.11, "beta": 103.22}, "sites": [["Mn", "2a", 0, 0, 0], ["C", "4i", 0.2424, 0, 0.7802], ["N", "4i", 0.1419, 0, 0.8273], ["S", "4i", 0.3829, 0, 0.7162]], "relaxed_in": "r²SCAN+rVV10", "starting_structure": "a calculated one from the Open Quantum Materials Database"}, "values": {"magnetic_order": "antiferromagnetic", "kind_of_order_is_decided_in_this_method": true, "net_moment_μB_per_formula_unit": 0.0, "site_moments_μB": {"Mn": [3.93, -3.93]}, "list_of_orders": [{"order": "the ground state's order (spins opposed in none of the Mn–Mn pairs at 3.86 Å, all at 5.67 Å and none at 6.12 Å)", "energy_meV_per_magnetic_atom": -49}, {"order": "spins opposed in none of the Mn–Mn pairs at 3.86 Å, all at 5.67 Å and half at 6.12 Å", "energy_meV_per_magnetic_atom": -49}, {"order": "spins opposed in none of the Mn–Mn pairs at 3.86 Å, all at 5.67 Å and all at 6.12 Å", "energy_meV_per_magnetic_atom": -48}, {"order": "spins opposed in all of the Mn–Mn pairs at 3.86 Å, half at 5.67 Å and none at 6.12 Å", "energy_meV_per_magnetic_atom": -30}, {"order": "parallel spins", "energy_meV_per_magnetic_atom": 0}]}, "ground_state": {"method": "r²SCAN+rVV10", "program": "dft", "energy_above_hull_meV_per_atom": 268}, "notes_on_the_results": {"notes": ["By their coarse meshes of k-points, the list's energies can be several meV off.", "Spins are parallel out to 3.85 Å, and opposed in all of the Mn–Mn pairs at 5.66 Å and in none at 6.11 Å. The spins form alternating (100) layers, 5.2 Å apart.", "This is the lowest state found from seven collinear starts. The list's distances and energies, per Mn, are from rougher runs with fewer k-points, on the structure relaxed from parallel spins. With the two compared states relaxed and with the full k-points, this state lies 52 meV per Mn below parallel spins. The list leaves out further states, from −30 up."]}}